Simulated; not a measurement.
{"formula": "Tl2InPuCl8", "space_group": "P2/m", "property": "relaxed structure and formation energy", "method": {"name": "r²SCAN+rVV10", "program": "dft", "known_error": "On compounds of Pa to Cm in our tests, with or without rVV10, it missed over 50 measured formation enthalpies by 0.07 to 0.08 eV per atom and 147 volumes by 2.2% on average."}, "notes": ["A learned potential took the relaxation's first steps, and DFT finished it. No distortion of lower symmetry was looked for, except any that an order of spins or orbitals brings, so the crystal may be unstable against one.", "The values with spin–orbit coupling rest on a further run, with no atom moved and the spins started along c. All the others leave it out. With Pa to Cm we haven't tested the coupling's effect on the formation energy against measurement, and it can differ much between functionals and between programs.", "The hull is built from a list of measured and predicted phases of these elements, in the same method. Most of those were relaxed by a learned potential and then loosely by DFT, which in a few left the potential's cell as it was.", "In our tests the cohesive energies of Th to Cm missed by up to 1 eV per atom.", "Without spin–orbit coupling, which lowers free atoms of Tl, Pb, Bi and Po, the cohesive energy is too high.", "The density takes Pu's mass number as 244.", "A label such as Cl1 counts that element's sites, in the structure's order.", "Our list of phases has no other structure of this formula, so none was compared.", "A partly filled 5f shell has several states in r²SCAN, and a calculation can end in one that is up to 0.1 eV per atom above the lowest, with another gap and another ranking of the magnetic orders.", "The moments on plutonium are the spins alone, without the orbital moment, which opposes the spin and is usually as large or larger. The real moments on plutonium, and their order, may be quite different, or they may vanish. With five 5f electrons plutonium's real moment is about 1 μB at most, and with six it is zero, so a larger spin here doesn't mean a larger real moment.", "Plutonium has no stable isotope, so this crystal is radioactive.", "With spin–orbit coupling a gap in r²SCAN+rVV10 is usually too narrow, so it needn't be nearer the real one than the gap without.", "r²SCAN+rVV10 can choose the wrong magnetic order, or give one to a crystal that really has none."], "caution": "Some of these results are doubtful; see the notes after them.", "structure": {"cell": {"a": 6.201, "b": 8.114, "c": 7.347, "beta": 89.71}, "sites": [["Tl", "2i", 0, 0.2359, 0], ["In", "1g", 0.5, 0, 0.5], ["Pu", "1h", 0.5, 0.5, 0.5], ["Cl", "2m", 0.3208, 0, 0.2084], ["Cl", "2n", 0.2786, 0.5, 0.1881], ["Cl", "4o", 0.2514, 0.2367, 0.6178]], "relaxed_in": "r²SCAN+rVV10", "before_relaxation": {"source": "a calculated one from the Alexandria database", "space_group": "P2/m", "cell": {"a": 6.74, "b": 8.332, "c": 7.183, "beta": 92.28}, "sites": [["Tl", "2i", 0, 0.2408, 0], ["In", "1g", 0.5, 0, 0.5], ["Pu", "1h", 0.5, 0.5, 0.5], ["Cl", "2m", 0.3112, 0, 0.2029], ["Cl", "2n", 0.2759, 0.5, 0.1842], ["Cl", "4o", 0.2797, 0.2401, 0.6225]]}}, "values": {"formation_energy_eV_per_atom": -1.665, "energy_above_hull_meV_per_atom": 91, "cohesive_energy_eV_per_atom": 3.46, "band_gap_eV": 1.1, "gap_is_direct": false, "least_direct_gap_eV": 1.11, "density_g_per_cm3": 4.72, "volume_Å3_per_atom": 30.8, "magnetic_order": "ferromagnetic", "kind_of_order_is_decided_in_this_method": false, "net_moment_μB_per_formula_unit": 5.0, "formation_energy_with_spin_orbit_eV_per_atom": -1.625, "band_gap_with_spin_orbit_eV": 0.9, "dimensions_of_bonding": 3, "is_polar": false, "nearest_neighbours_Å": {"In–Cl": 2.42, "Pu–Cl": 2.68, "Tl–Cl": 3.08}, "neighbours": {"Tl": "6 Cl (2 at 3.08, 2 at 3.16 and 2 at 3.21 Å) [TlCl₆ octahedron, angles 81 to 105°]", "In": "6 Cl (2 at 2.42 and 4 at 2.61 Å) [InCl₆ octahedron, angles 85 to 95°]", "Pu": "6 Cl (2 at 2.68 and 4 at 2.77 Å) [PuCl₆ octahedron, angles 79 to 101°]", "Cl1": "1 In at 2.42 Å and 2 Tl at 3.16 Å", "Cl2": "1 Pu at 2.68 Å and 2 Tl at 3.08 Å", "Cl3": "1 In at 2.61 Å, 1 Pu at 2.77 Å and 1 Tl at 3.21 Å"}, "shortest_distances_of_other_pairs_Å": {"Tl–Tl": 3.83}, "lowest_mixture_of_other_formulas": [{"formula": "Tl2PuCl5", "space_group": "Pnma", "share_of_atoms": 0.667, "formation_energy_eV_per_atom": -1.904, "structure_is_from": "Alexandria"}, {"formula": "InCl3", "space_group": "C2/m", "share_of_atoms": 0.333, "formation_energy_eV_per_atom": -1.461, "structure_is_by_analogy": true}], "energy_above_that_mixture_meV_per_atom": 91}, "notes_on_the_results": {"notes": ["Another state ties with parallel spins, which are shown by convention.", "The lowest orders that were compared lie within 1 meV per magnetic atom of each other, so in this method the crystal would order only below about 10 K, if at all, unless other pairs of spins couple more strongly.", "Through its 6 Cl, Tl shares edges with 2 Tl, and corners with 4 In and 4 Pu. Through its 6 Cl, In shares edges with 2 Pu, and corners with 8 Tl. Through its 6 Cl, Pu shares edges with 2 In, and corners with 8 Tl.", "The formation energy is relative to hcp Tl, fcc In, distorted δ-Pu (not its usual form, antiferromagnetic in r²SCAN+rVV10, unlike the real metal) and Cl₂ molecules.", "The magnetic order is undecided, since the lowest states are too close to rank with confidence.", "The band gap is indirect, from the zone-boundary point k = (0, 0.5, 0.5) to the zone-boundary point k = (0.5, 0, 0.5). Both edges of the gap belong to the majority spin. The least direct gap within one spin lies at the zone-boundary point k = (0.5, 0, 0.5). r²SCAN puts the filled 5f levels of plutonium too high and the empty ones too low, so the real gap may be much wider than r²SCAN's, as it was by 1.5 to 2 eV in our tests of three dioxides. Here k is in the reciprocal axes of the conventional cell."]}, "run_times": {"relaxation_and_ground_state": ["The learned potential PET-OMat, first guess at the structure, which DFT may not use (12 atoms): 9 s on 4 vCPUs (Intel Xeon).", "r²SCAN+rVV10 single point, 6 runs (12 atoms, spin-polarised): from 48 s (36 k-points, light settings) to 2.0 min (36 k-points) on 4 vCPUs (Intel Xeon), summing to 6.7 min.", "r²SCAN+rVV10 single point, 14 runs (spin-polarised, light settings): from 19 s (12 atoms, 72 k-points) to 66 s (24 atoms, 36 k-points) on 16 vCPUs (Intel Xeon), summing to 8.8 min.", "r²SCAN+rVV10 relaxation, 6 runs (spin-polarised): from 56 s (12 atoms, 36 k-points, 2 steps) to 15 min (24 atoms, 12 k-points, 21 steps) on 16 vCPUs (Intel Xeon), summing to 30 min.", "r²SCAN+rVV10 single point with band energies, 3 runs (12 atoms, spin-polarised): from 29 s (16 k-points, bands at 19 k-points) to 1.8 min (108 k-points, bands at 75 k-points) on 16 vCPUs (Intel Xeon), summing to 3.4 min.", "r²SCAN+rVV10+SOC single point with band energies, 2 runs (12 atoms, 16 k-points): 2.6 min (bands at 19 k-points) and 6.9 min (with a search for the band edges over many further k-points) on 16 vCPUs (Intel Xeon).", "Together these used 14 vCPU-hours."]}}